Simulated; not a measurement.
{"formula": "BaGaIrO6", "space_group": "P312", "property": "effective masses", "method": {"name": "r²SCAN without spin–orbit coupling or phonons, as the bare bands' conductivity masses, averaged over each edge's carriers at 300 K", "program": "The DFT code and BoltzTraP2 26.3.1", "known_error": "We have no test on magnets or on bands as narrow as its electrons' and holes', whose masses depend strongly on the functional, and whose real carriers often hop as small polarons."}, "notes": ["A carrier's mass is the harmonic mean over directions.", "The distance to the next band is the least at one k-point, among the states within 0.1 eV of the edge.", "The masses are averaged over magnetic domains.", "Spin–orbit coupling on its heavy atoms can change the masses markedly.", "The moments are held in their order, which a real crystal may have lost at 300 K. Another order, even of nearly the same energy, can halve or double a heavy mass.", "The magnetic cell is 4 times as large as the crystal's primitive cell. That folds the bands, so the next band can be the same one, brought from another wavevector.", "The remaining notes are on the crystal's structure and ground state.", "With spin–orbit coupling a gap in r²SCAN is usually too narrow, so it needn't be nearer the real one than the gap without.", "The magnetic orders were compared without spin–orbit coupling, which is strong on Ir, and can change which is lowest.", "r²SCAN can choose the wrong magnetic order, or give one to a crystal that really has none."], "caution": "Some of these results are doubtful; see the notes after them.", "structure": {"cell": {"a": 5.2, "c": 5.69}, "sites": [["Ba", "1a", 0, 0, 0], ["Ga", "1d", "1/3", "2/3", 0.5], ["Ir", "1f", "2/3", "1/3", 0.5], ["O", "6l", 0.3986, 0.0117, 0.6914]], "relaxed_in": "r²SCAN", "starting_structure": "a calculated one from the Alexandria database"}, "values": {"electron_mass_mₑ": 21, "electron_masses_by_direction_mₑ": {"in the ab plane": 17, "along c": 42}, "electron_density_of_states_mass_mₑ": 17, "effective_density_of_conduction_states_at_300_K_per_cm3": 1.8e+21, "distance_to_the_next_conduction_band_of_its_spin_eV": 0.0, "hole_mass_mₑ": 6.1, "hole_masses_by_direction_mₑ": {"in the ab plane": 4.7, "along c": 17}, "hole_density_of_states_mass_mₑ": 8.8, "effective_density_of_valence_states_at_300_K_per_cm3": 6.5e+20, "distance_to_the_next_valence_band_of_its_spin_eV": 0.01}, "ground_state": {"method": "r²SCAN", "program": "dft", "energy_above_hull_meV_per_atom": 83, "magnetic_order": "antiferromagnetic", "kind_of_order_is_decided_in_this_method": false}, "notes_on_the_results": {"notes": ["The gap of these bands, 0.42 eV, is well under HSE06's, 1.52, but HSE06 can overstate the gaps of such compounds, so either may be the nearer.", "The real crystal may be a metal, without these band edges.", "The remaining notes are on the crystal's structure and ground state.", "The magnetic order is undecided, since the states that were compared may fill their orbitals differently.", "In its magnetic order, a distortion strains the crystal by up to 2.9% and shifts atoms by up to 0.10 Å, which is averaged out in the structure that is given.", "The ground state's band edges weren't searched for again with spin–orbit coupling, so its gap with that may be too wide.", "Without a U, the gap in r²SCAN of a compound with moments on an open d shell can be several times too narrow."]}, "run_times": {"this_property": ["r²SCAN single point with band energies, 6 runs (36 atoms, 75 k-points, spin-polarised): from 51 s (bands at 2 k-points) to 5.1 min (bands at 320 k-points) on 16 vCPUs (AMD EPYC), summing to 17 min.", "BoltzTraP2, band interpolation and Boltzmann transport (36 atoms, 18 bands, 248 irreducible k-points): 8 s on 4 vCPUs (AMD EPYC).", "Together these used 4.7 vCPU-hours."]}}